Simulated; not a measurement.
{"formula": "K2MnTe2", "space_group": "Ibam", "property": "lattice thermal conductivity", "of": {"temperature_K": 300}, "method": {"name": "the phonons' Boltzmann equation with three-phonon, four-phonon and isotope scattering but none by spins, and wave-like tunnelling between branches, on forces from r²SCAN+rVV10", "program": "The DFT code, phono3py 4.13 and FourPhonon 1.3, with our own scripts for the force constants", "known_error": "In our test of r²SCAN near 300 K on 44 crystals that are bonded in three dimensions, it lay typically 13% above single crystals' measured values and 50% above polycrystals', and one in ten was off by a factor of 2. None of those was a metal or a magnet, or held hydrogen."}, "notes": ["The conductivity is a mean over directions, for the perfect lattice as it is at 0 K, whether or not that survives to this temperature.", "The force constants were fitted to the forces in 128 randomly displaced supercells, with Born charges found by perturbation theory with PBEsol+U, on the crystal as relaxed in that, with a U of 3.9 eV on Mn.", "The forces are those of the antiferromagnetic state that was calculated, at 0 K. Heat that the spins carry is left out, and so is their scattering of phonons. That scattering would lower the lattice's part, above all where the spins are disordered. In our test at 300 K, MnF₂, MnO and MnTe, and NiO and Fe₂O₃ with a U, came out at 0.7 to 1.4 times their measured conductivities, but Cr₂O₃ at 3.4 times.", "The strongest bonds set the cubic forces' share, which says little of a loosely held atom.", "The carriers' medians are weighted by the heat that each mode carries, and that of the free path needn't be the product of the other two. These medians follow whichever modes still carry the heat, so more scattering can raise them.", "The carriers' speed along a direction is only its part that way, and the figures that name no direction are of the mean.", "Branches are counted from the lowest at each wavevector.", "The phonons' mesh has 990 wavevectors, and a listed mode's share of the heat is that of all its equivalent wavevectors together. The modes nearest Γ also stand for the longer waves that the mesh misses, so their shares, and those of the lowest frequencies, depend on the mesh.", "Tunnelling between branches is in the conductivity, and is left out of the shares of the heat and of the medians.", "The heat capacity and the diffusivity too are the vibrations' alone.", "Wavevectors q are in the reciprocal axes of the conventional cell. After ≡ comes the shortest equivalent one.", "The values leave out spin–orbit coupling.", "The remaining notes are on the crystal's structure and ground state.", "Without a U, the gap in r²SCAN+rVV10 of a compound with moments on an open d shell can be several times too narrow.", "With spin–orbit coupling a gap in r²SCAN+rVV10 is usually too narrow, so it needn't be nearer the real one than the gap without.", "r²SCAN+rVV10 can choose the wrong magnetic order, or give one to a crystal that really has none."], "structure": {"cell": {"a": 7.399, "b": 14.101, "c": 6.797}, "sites": [["K", "8j", 0.1757, 0.357, 0], ["Mn", "4a", 0, 0, 0.25], ["Te", "8j", 0.201, 0.1089, 0]], "relaxed_in": "r²SCAN+rVV10", "starting_structure": "a measured one from the Crystallography Open Database"}, "values": {"conductivity_W_per_m_K": 1.0, "conductivity_by_axis_W_per_m_K": {"a": 0.93, "b": 0.61, "c": 1.6}, "isotopically_pure_conductivity_W_per_m_K": 1.1, "conductivity_in_100_nm_grains_W_per_m_K": 0.75, "conductivity_by_axis_within_one_100_nm_grain_W_per_m_K": {"a": 0.61, "b": 0.42, "c": 1.2}, "frequency_below_which_heat_is_carried_in_100_nm_grains_cm-1": {"50%": 31, "90%": 88}, "percent_of_heat_by_the_lowest_three_branches_in_100_nm_grains": 72, "lattice_thermal_diffusivity_mm2_per_s": 0.92, "isochoric_heat_capacity_MJ_per_m3_K": 1.14, "heat_carriers": {"median_free_path_nm": 22, "median_speed_km_per_s": 1.4, "median_lifetime_ps": 12, "percent_of_heat_capacity_that_carries_half_the_heat": 0.95}, "heat_carriers_along_the_best_direction": {"median_speed_km_per_s": 1.3, "median_lifetime_ps": 9.2, "percent_of_heat_capacity_that_carries_half_the_heat": 0.84}, "heat_carriers_along_the_worst_direction": {"median_speed_km_per_s": 1.1, "median_lifetime_ps": 15, "percent_of_heat_capacity_that_carries_half_the_heat": 0.22}, "frequency_below_which_heat_is_carried_cm-1": {"50%": 23, "90%": 69}, "percent_of_heat_by_frequency_cm-1": {"0 to 20": 39, "20 to 40": 37, "40 to 60": 12, "60 to 80": 5, "80 to 100": 1, "100 to 120": 2, "over 120": 4}, "percent_of_heat_by_branch": {"1": 28, "2": 26, "3": 25, "4": 5, "5": 2, "6": 2, "7 to 30": 12}, "modes_that_carry_the_most_heat": [{"branch": 2, "at": "q = (1/9, 0, 0)", "equivalent_wavevectors": 2, "frequency_cm-1": 8, "speed_km_per_s": 1.7, "lifetime_ps": 240, "percent_of_heat": 3.2}, {"branch": 3, "at": "q = (1/9, 1/5, 1/11)", "equivalent_wavevectors": 8, "frequency_cm-1": 23, "speed_km_per_s": 2.6, "lifetime_ps": 30, "percent_of_heat": 2.9}, {"branch": 2, "at": "q = (0, 0, 1/11)", "equivalent_wavevectors": 2, "frequency_cm-1": 8, "speed_km_per_s": 1.7, "lifetime_ps": 210, "percent_of_heat": 2.5}, {"branch": 1, "at": "q = (1/9, 1/5, 0)", "equivalent_wavevectors": 4, "frequency_cm-1": 10, "speed_km_per_s": 1.5, "lifetime_ps": 140, "percent_of_heat": 2.5}, {"branch": 1, "at": "q = (0, 1/5, 1/11)", "equivalent_wavevectors": 4, "frequency_cm-1": 9, "speed_km_per_s": 1.5, "lifetime_ps": 130, "percent_of_heat": 2.2}, {"branch": 1, "at": "q = (0, 1/5, 0)", "equivalent_wavevectors": 2, "frequency_cm-1": 6, "speed_km_per_s": 1.1, "lifetime_ps": 330, "percent_of_heat": 1.9}, {"branch": 2, "at": "q = (0, 1/5, 0)", "equivalent_wavevectors": 2, "frequency_cm-1": 6, "speed_km_per_s": 1.1, "lifetime_ps": 320, "percent_of_heat": 1.9}, {"branch": 3, "at": "q = (1/9, 0, 1/11)", "equivalent_wavevectors": 4, "frequency_cm-1": 20, "speed_km_per_s": 3.0, "lifetime_ps": 27, "percent_of_heat": 1.9}], "heat_capacity_weighted_anharmonic_linewidth_percent_of_frequency": 3.1, "cubic_forces_at_classical_thermal_displacements_percent_of_harmonic": 26, "four_phonon_percent_of_heat_carrying_phonons_scattering": 13, "tunnelling_percent_of_conductivity": 8}, "ground_state": {"method": "r²SCAN+rVV10", "program": "dft", "energy_above_hull_meV_per_atom": 0, "magnetic_order": "antiferromagnetic"}, "notes_on_the_results": {"notes": ["The conductivity would be 16% higher without four-phonon scattering, and unchanged in the relaxation-time approximation.", "Our own correction for the longest sound waves, which phono3py's mesh samples poorly, gives 12% of the conductivity.", "The grains' walls are taken to scatter every phonon. The conductivity in grains includes 0.08 W/(m K) of tunnelling, which was calculated again with the walls' scattering added to the modes' widths. The values by axis within one grain include tunnelling.", "Tunnelling isn't calculated again for the mean values without four-phonon scattering and with one isotope of each element, but is held at 0.08 W/(m K).", "By the fitted force constants, the lowest optical mode at Γ is 45 cm⁻¹, with 97% of its kinetic energy on Te; and the lowest mode of the waves that double the cell, at the zone-boundary point q = (0, 0, 1) ≡ (0, 1, 0), is 18 cm⁻¹, moving the atoms mostly along c, with 67% of its kinetic energy on Te, 18% on K and 15% on Mn. Under 40 cm⁻¹ the fit can be off by tens of cm⁻¹, and can hide a weak instability. A mode can be low because its atoms are heavy, so these shares needn't show which atom is held most loosely.", "A separate calculation of its harmonic spectrum, by frozen waves, found no imaginary mode at its own wavevectors."]}, "run_times": {"this_property": ["Drawing of randomly displaced supercells: 1 s on 4 vCPUs (AMD EPYC).", "r²SCAN+rVV10 single point, 132 runs (spin-polarised): from 9 s (30 atoms, 6 k-points) to 49 s (50 atoms, 2×2×2 k-mesh) on 16 vCPUs (AMD EPYC), summing to 53 min.", "PBEsol+U single point (10 atoms, 32 k-points, spin-polarised): 12 s on 4 vCPUs (AMD EPYC).", "PBEsol+U relaxation (10 atoms, 32 k-points, spin-polarised, 6 steps): 34 s on 4 vCPUs (AMD EPYC).", "PBEsol+U relaxation (10 atoms, 135 k-points, spin-polarised, 2 steps): 14 s on 16 vCPUs (AMD EPYC).", "PBEsol+U single point with band energies (10 atoms, 135 k-points, bands at 61 k-points, spin-polarised): 21 s on 16 vCPUs (AMD EPYC).", "PBEsol+U single point with band energies (10 atoms, 135 k-points, bands at 24 k-points, spin-polarised): 49 s on 4 vCPUs (AMD EPYC).", "PBEsol+U DFPT permittivity and Born charges with their ground state (10 atoms, 48 k-points, further k-points of its own for the field's response, spin-polarised): 25 s on 16 vCPUs (AMD EPYC).", "phono3py and FourPhonon, phonon Boltzmann transport with three-phonon scattering and randomly sampled four-phonon processes, after a fit of force constants to given forces (10 atoms, 990 three-phonon q-points): 3.7 min on 16 vCPUs (AMD EPYC).", "Together these used 16 vCPU-hours."]}}